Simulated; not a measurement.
{"formula": "ZrI2", "space_group": "P-1", "property": "refractive index and optical absorption", "method": {"name": "r²SCAN+rVV10 by independent particles, moved to HSE06's gap, without excitons, local fields, phonons or spin–orbit coupling", "program": "dft", "known_error": "We have no test on magnets, and in our tests on 54 other crystals with direct gaps over 1.2 eV, it missed the refractive index measured below the gap by 3% on average."}, "notes": ["In a magnet one shift for all transitions is crude, and those within an ion's own shell, which colour many such crystals, are missing. Local fields would lower the index and the absorption most for light polarised perpendicular to its layers. In our tests on four layered semiconductors, that index less the one within the layers was 0.2 to 0.6 too high, so a large birefringence may be half the real one, and a small one many times too small or of the wrong sign. If p, d or f levels of I form a band edge, spin–orbit coupling mixes them, which can brighten a weak or forbidden transition, though not one that parity forbids.", "The onsets share the error of HSE06's gap. We have no test on such magnets, and in our tests on 44 magnetic insulators of 3d metals HSE06 missed the measured gap by 0.7 eV on average.", "Coordinates of k are in the reciprocal axes of the conventional cell.", "The remaining notes are on the crystal's structure and ground state.", "Without a U, the gap in r²SCAN+rVV10 of a compound with moments on an open d shell can be several times too narrow.", "r²SCAN+rVV10 can choose the wrong magnetic order, or give one to a crystal that really has none."], "caution": "The crystal's structure or ground state is in some doubt; see the notes after the results.", "values": {"refractive_index_at_long_wavelengths": 2.89, "electronic_permittivity": 8.36, "refractive_index_at_589_nm": 2.95, "refractive_index_at_589_nm_by_polarisation": {"at 45° from b": 2.64, "at 14° from c": 2.86, "at 31° from a": 3.37}, "birefringence_at_long_wavelengths": 0.236, "birefringence_at_589_nm": 0.724, "abbe_number": null, "onset_of_direct_absorption_at_1_per_μm_eV": 1.09, "onset_above_band_gap_eV": 0.02, "onset_of_direct_absorption_at_10_per_μm_eV": 1.18, "direct_absorption_at_589_nm_per_μm": 10, "efficiency_of_an_ideal_solar_cell_0.5_μm_thick_by_direct_absorption_percent": 30.9}, "structure": {"cell": {"a": 9.008, "b": 9.078, "c": 9.195, "alpha": 107.22, "beta": 107.54, "gamma": 107.25}, "sites": [["Zr", "2i", 0.0258, 0.078, 0.2358], ["Zr", "2i", 0.099, 0.2939, 0.0335], ["Zr", "2i", 0.2958, 0.0324, 0.0966], ["I", "2i", 0.0769, 0.224, 0.6982], ["I", "2i", 0.144, 0.4455, 0.3738], ["I", "2i", 0.2337, 0.685, 0.0796], ["I", "2i", 0.3082, 0.9218, 0.769], ["I", "2i", 0.3745, 0.1466, 0.4476], ["I", "2i", 0.4634, 0.3831, 0.1543]], "relaxed_in": "r²SCAN+rVV10", "starting_structure": "a calculated one from the Materials Project"}, "ground_state": {"method": "r²SCAN+rVV10", "program": "dft", "energy_above_hull_meV_per_atom": 59, "magnetic_order": "antiferromagnetic", "kind_of_order_is_decided_in_this_method": false}, "notes_on_the_results": {"notes": ["Every transition is moved up by 0.36 eV, which makes the least direct gap 1.09 eV, as in HSE06. That is also its band gap, to within 0.02 eV.", "The transition across r²SCAN+rVV10's least direct gap, at the zone-boundary point k = (0.5, 0, 0), is weak: its Kane energy 2|p|²/m is 0.15 eV, as a mean over polarisations. The first transition at that point whose mean Kane energy is 1 eV or more lies 2.26 eV higher. But absorption is strong just above that gap, so the transition across the least direct gap doesn't describe the edge.", "The polarisations' onsets lie close together: their spread, from where one reaches 1 per μm to where all do, is 0.04 eV.", "Up to 8 eV, the mean ε₂, smoothed by 0.1 eV, has peaks of 5.1 at 1.3 eV, 5.6 at 2.7 eV and 8.8 at 4.3 eV.", "Light of 589 nm lies above the direct gap, so the index there is the real part of a complex one, which we haven't tested and which can change fast with the wavelength. The mean index doesn't rise from 656 nm to 486, where it is 3.17 and 3.04, so it has no Abbe number.", "Sunlight (AM1.5G) offers 44.8 mA/cm² above the band gap of 1.07 eV, of which a film 500 nm thick on a mirror, with no reflection at its front, absorbs 43.1. With only the radiative loss of a perfect absorber with that gap, a film's efficiency would be 30.9%.", "The remaining notes are on the crystal's structure and ground state.", "The crystal's relaxation began in space group R-3 with 18 atoms in the primitive cell, and didn't keep that symmetry.", "The crystal lies 59 meV per atom above another structure of this formula, a measured one (COD 1537359) in space group P2_1/m.", "Against the structure on which the magnetic orders were first compared, the lowest one's relaxation strains the crystal by up to 1.7% and shifts atoms by up to 0.34 Å."]}, "run_times": {"this_property": ["HSE06 single point with band energies (18 atoms, 18 k-points, bands at 10 k-points, spin-polarised): 2.6 min on 32 vCPUs (Intel Xeon).", "r²SCAN+rVV10 single point with independent-particle optics (18 atoms, 4×4×4 k-mesh, 274 bands, k·p interpolation between the k-points, spin-polarised): 7.5 min on 16 vCPUs (Intel Xeon).", "r²SCAN+rVV10 single point with independent-particle optics (18 atoms, 4×4×4 k-mesh, 1 k-point for the optics, 60 empty bands, spin-polarised): 7.7 min on 16 vCPUs (Intel Xeon).", "Together these used 5.5 vCPU-hours."]}}